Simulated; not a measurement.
{"formula": "NaZn2(SO3)2(OH)·H2O", "space_group": "P-1", "property": "relaxed structure and formation energy", "method": {"name": "r²SCAN+rVV10", "program": "dft", "known_error": "On layered crystals in our tests, it missed measured formation enthalpies by 0.08 eV per atom and volumes by 1.9% on average. Its competing phases and elements may have used any of our builds. Put on one zero, their energies agreed within 0.13 meV per atom in nine of ten, but about one magnetic run in fifty ended in another state."}, "notes": ["A learned potential took the relaxation's first steps, and DFT finished it. No distortion of lower symmetry was looked for, except any that an order of spins or orbitals brings, so the crystal may be unstable against one.", "The hull is built from a list of measured and predicted phases of these elements, in the same method. Most of those were relaxed by a learned potential and then loosely by DFT, which in a few left the potential's cell as it was.", "A label such as Zn1 counts that element's sites, in the structure's order.", "The formation energy is relative to bcc Na, hcp Zn, H₂ molecules, orthorhombic S₈ and O₂ molecules.", "Our list of phases has no other structure of this formula, so none was compared.", "The gap in r²SCAN+rVV10 is typically 20 to 30% too narrow, by our tests."], "values": {"formation_energy_eV_per_atom": -1.448, "energy_above_hull_meV_per_atom": 88, "cohesive_energy_eV_per_atom": 3.98, "band_gap_eV": 5.06, "gap_is_direct": false, "least_direct_gap_eV": 5.08, "density_g_per_cm3": 3.34, "volume_Å3_per_atom": 10.84, "magnetic_order": "none", "dimensions_of_bonding": 2, "is_polar": false, "nearest_neighbours_Å": {"H–O": 0.98, "S–O": 1.52, "Zn–O": 2.04, "Na–O": 2.34}, "neighbours": {"Na": "7 O at 2.34 to 2.93 Å [2 more O at 3.28 to 3.38 Å]", "Zn1 and Zn2": "6 O at 2.05 to 2.19 Å [ZnO₆ octahedron, angles 81 to 99°]", "Zn3": "6 O at 2.04 to 2.13 Å [ZnO₆ octahedron, angles 78 to 104°]", "H1, H2 and H3": "1 O at 0.98 Å, facing 1 O at 1.75 to 1.84 Å (O–H···O 159 to 162°)", "S1 and S2": "3 O at 1.52 to 1.57 Å", "O1": "1 S at 1.54 Å, 1 Zn at 2.06 Å (S–O–Zn 121°) and 2 Na at 2.34 and 2.48 Å", "O2": "2 H at 0.98 Å (107° apart) and 1 Zn at 2.12 Å", "O3": "1 H at 0.98 Å and 3 Zn (1 at 2.04, 1 at 2.05 and 1 at 2.08 Å)", "O4": "1 S at 1.57 Å, 2 Zn at 2.09 and 2.12 Å and 1 Na at 2.45 Å", "O5 and O7": "1 S at 1.52 to 1.54 Å, 1 Zn at 2.06 to 2.19 Å and 1 Na at 2.43 to 2.50 Å", "O6": "1 S at 1.53 Å, 1 Zn at 2.16 Å (S–O–Zn 127°) and 1 Na at 2.80 Å", "O8": "1 S at 1.54 Å, 2 Zn at 2.10 and 2.13 Å and 1 Na at 2.93 Å"}, "shortest_distances_of_other_pairs_Å": {"Na–S": 3.01, "Zn–Zn": 3.14, "Na–Na": 3.38, "Na–Zn": 3.45}, "lowest_mixture_of_other_formulas": [{"formula": "ZnSO4·H2O", "space_group": "C2/c", "share_of_atoms": 0.352, "formation_energy_eV_per_atom": -1.469, "structure_is_from": "the Materials Project"}, {"formula": "Na6Zn(SO4)4·2H2O", "space_group": "P-1", "share_of_atoms": 0.335, "formation_energy_eV_per_atom": -1.781, "structure_is_from": "the Materials Project"}, {"formula": "Zn7(SO4)2(OH)10", "space_group": "P-1", "share_of_atoms": 0.231, "formation_energy_eV_per_atom": -1.438, "structure_is_from": "the Materials Project"}, {"formula": "ZnS", "space_group": "F-43m", "share_of_atoms": 0.062, "formation_energy_eV_per_atom": -0.973, "structure_is_from": "the Materials Project"}, {"formula": "Na2Zn(SO4)2·4H2O", "space_group": "P2_1/c", "share_of_atoms": 0.019, "formation_energy_eV_per_atom": -1.484, "structure_is_from": "the Materials Project"}], "energy_above_that_mixture_meV_per_atom": 88}, "structure": {"cell": {"a": 6.27, "b": 7.7, "c": 8.806, "alpha": 101.13, "beta": 109.45, "gamma": 111.83}, "sites": [["Na", "2i", 0.0752, 0.1803, 0.4154], ["Zn", "1a", 0, 0, 0], ["Zn", "1d", 0.5, 0, 0], ["Zn", "2i", 0.3171, 0.8287, 0.3053], ["H", "2i", 0.0476, 0.5517, 0.7649], ["H", "2i", 0.1147, 0.7159, 0.9928], ["H", "2i", 0.203, 0.4495, 0.2299], ["S", "2i", 0.2545, 0.2596, 0.8029], ["S", "2i", 0.432, 0.6923, 0.647], ["O", "2i", 0.0152, 0.8326, 0.3481], ["O", "2i", 0.0902, 0.5116, 0.203], ["O", "2i", 0.2137, 0.8565, 0.0695], ["O", "2i", 0.2304, 0.0819, 0.8696], ["O", "2i", 0.2923, 0.2587, 0.2364], ["O", "2i", 0.3148, 0.7393, 0.7667], ["O", "2i", 0.4148, 0.2602, 0.7065], ["O", "2i", 0.4709, 0.8584, 0.5692]], "relaxed_in": "r²SCAN+rVV10", "before_relaxation": {"source": "a calculated one from the Materials Project", "space_group": "P-1", "cell": {"a": 6.383, "b": 7.933, "c": 8.999, "alpha": 99.79, "beta": 109.58, "gamma": 112.28}, "sites": [["Na", "2i", 0.0644, 0.1741, 0.4101], ["Zn", "1a", 0, 0, 0], ["Zn", "1d", 0.5, 0, 0], ["Zn", "2i", 0.3134, 0.8275, 0.3057], ["H", "2i", 0.0499, 0.5579, 0.7697], ["H", "2i", 0.1115, 0.7199, 0.9928], ["H", "2i", 0.203, 0.4474, 0.2288], ["S", "2i", 0.2592, 0.2542, 0.797], ["S", "2i", 0.4345, 0.7003, 0.6529], ["O", "2i", 0.0098, 0.8254, 0.3451], ["O", "2i", 0.0906, 0.5079, 0.2014], ["O", "2i", 0.2107, 0.856, 0.0687], ["O", "2i", 0.2284, 0.0793, 0.8653], ["O", "2i", 0.2926, 0.2551, 0.2345], ["O", "2i", 0.3184, 0.7428, 0.7713], ["O", "2i", 0.4036, 0.2435, 0.693], ["O", "2i", 0.4707, 0.8634, 0.5741]]}}, "notes_on_the_results": {"notes": ["Through its 7 O, Na shares edges with 1 Na, 4 Zn and 3 S, and corners with 1 Zn and 1 S. Through their 6 O, Zn1 and Zn2 each share edges with 2 Na and 2 Zn, and corners with 2 Zn (Zn–O–Zn 119 to 121°) and 4 S. Through its 6 O, Zn3 shares edges with 2 Na and 1 Zn, and corners with 1 Na, 2 Zn (Zn–O–Zn 119 to 121°) and 4 S. Through its 3 O, S1 shares edges with 2 Na, and corners with 4 Zn. Through its 3 O, S2 shares an edge with 1 Na, and corners with 1 Na and 4 Zn.", "The strongest bonds, judged by their lengths, form layers, and the shortest contact between those is H–O at 1.75 Å. Between atoms other than H it is O–O at 2.69 Å.", "The relaxed crystal is itself among the listed phases, one from the Materials Project, and the Materials Project or the COD lists a sample in its space group.", "No moments survive from a start with parallel spins.", "The band gap is indirect, from the zone-boundary point k = (0, 0.5, −0.5) to a point near k = (0.07, −0.35, 0.42). At their nearest, the two edges' k-points lie 0.18 Å⁻¹ apart. The least direct gap lies at a point near k = (0.07, −0.4, 0.39). Here k is in the reciprocal axes of the conventional cell."]}, "run_times": {"relaxation_and_ground_state": ["The learned potential PET-MAD, first guess at the structure, which DFT may not use (32 atoms): 13 s on 4 vCPUs (Intel Xeon).", "r²SCAN+rVV10 single point (32 atoms, 36 k-points, spin-polarised): 13 s on 16 vCPUs (AMD EPYC).", "r²SCAN+rVV10 relaxation, 2 runs (32 atoms): 22 s (120 k-points, 2 steps) and 29 s (36 k-points, 12 steps) on 16 vCPUs (AMD EPYC).", "r²SCAN+rVV10 single point with band energies, 3 runs (32 atoms, 36 k-points): from 12 s (bands at 53 k-points) to 17 s (bands at 102 k-points) on 16 vCPUs (AMD EPYC), summing to 43 s.", "Together these used 29 vCPU-minutes."]}}